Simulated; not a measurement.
{"formula": "MoSi2", "space_group": "I4/mmm", "property": "relaxed structure and ground state", "method": {"name": "rev-vdW-DF2", "program": "VASP 6.6.1", "in_general": "The crystal is relaxed with density functional theory in VASP, a plane-wave PAW code, using rev-vdW-DF2, a nonlocal van der Waals functional, with spin. DFT starts from a learned potential's guess (PET-MAD or PET-OMat) where that lies near the starting structure, and from the starting structure too where the guess goes far. A few collinear magnetic orders are tried wherever a moment survives, and the relaxation keeps the starting symmetry unless such an order lowers it. All this is at 0 K, for perfectly ordered crystals, without zero-point energy, spin–orbit coupling or a Hubbard U. VASP gives the energies, forces and stresses, and our own optimiser moves the atoms and the cell, with the stress corrected for the finite cutoff."}, "structure": {"cell": {"a": 3.214, "c": 7.865}, "sites": [["Mo", "2a", 0, 0, 0], ["Si", "4e", 0, 0, 0.3354]], "relaxed_in": "rev-vdW-DF2", "starting_structure": "a measured one from the Crystallography Open Database", "before_relaxation": {"space_group": "I4/mmm", "cell": {"a": 3.2, "c": 7.861}, "sites": [["Mo", "2a", 0, 0, 0], ["Si", "4e", 0, 0, 0.333]]}}, "values": {"volume_Å3_per_atom": 13.54, "density_g_per_cm3": 6.22, "formation_energy_eV_per_atom": -0.468, "band_gap_eV": 0.0, "magnetic_order": "none"}, "measured": ["Measured at an unlisted temperature: a = 3.200 Å and c = 7.861 Å (Zeitschrift für Physikalische Chemie (Leipzig) 128, 39, 1927; COD 1010282). Cells that old were often given in kX units, and so may be 0.2% too short. The relaxed volume is 0.9% larger. In the measured cell, the relaxed fractional coordinates put every atom within 0.02 Å of its measured place."], "notes_on_the_results": {"notes": ["Relaxed MoSi₂: space group I4/mmm, 3 atoms in the primitive cell, 13.54 Å³ per atom, 6.22 g/cm³", "Neighbours: Mo has 10 Si (8 at 2.62 and 2 at 2.64 Å) and 4 Mo at 3.21 Å. Si has 5 Si (1 at 2.59 and 4 at 2.64 Å) and 5 Mo (4 at 2.62 and 1 at 2.64 Å).", "Formation energy: −0.468 eV per atom, from bcc Mo (space group Im-3m) and Si (space group Fd-3m).", "Magnetism: no moments. No lower state came from starting with parallel spins.", "Band gap (rev-vdW-DF2): none, so it is a metal. Its electrons could fill whole bands, but these overlap the next by at least 0.90 eV. The density of states at the Fermi level, averaged over about 0.1 eV, is 0.08 per eV per atom."]}, "run_times": {"this_calculation": ["VASP, rev-vdW-DF2 single point, 3 runs (3 atoms, light settings): from 16 s (576 k-points) to 28 s (576 k-points, spin-polarised) on 16 vCPUs (AMD EPYC), summing to 64 s.", "The learned potential PET-OMat, finite-difference Hessian to precondition DFT's relaxation, 2 runs (3 atoms): 9 to 14 s each on 4 vCPUs (Intel Xeon).", "VASP, rev-vdW-DF2 relaxation, 2 runs (3 atoms, 3 steps): 44 s (512 k-points) and 92 s (3,087 k-points) on 16 vCPUs.", "VASP, rev-vdW-DF2 single point with band energies (3 atoms, 1,125 k-points, bands at 284 k-points): 44 s on 16 vCPUs (Intel Xeon).", "Together these used 67 vCPU-minutes."]}}